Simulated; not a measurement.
{"formula": "Sc3IrAg2", "space_group": "Cmmm", "property": "surface energy and work function", "of": {"face": "(0 0 1)", "terminations": ["3 Ag, with 3 Sc at 1.82 Å beneath it as cut", "3 Sc, with Ir2Ag at 1.59 Å beneath it as cut"]}, "method": {"name": "r²SCAN on a slab", "program": "dft", "known_error": "In our r²SCAN tests, work functions were 0.2 eV too low on average and up to 0.7 (37 faces of 16 crystals), and five elements' mean surface energies within 21% of measurement; compounds' are untested."}, "notes": ["The surface stress is rough: in our test on one face of a metal, it went from 0.8 to 1.9 N/m with the mesh and the thickness.", "The cut breaks 36.4 Sc–Ag (2.92 to 3.03 Å), 9.1 Sc–Sc (3.60 to 3.66 Å), 3.0 Ag–Ag (3.41 Å) and 3.0 Ir–Ag (3.41 Å) bonds per nm², for the two new faces together.", "The slab's two sides differ, so its energy and stress are their means, and any pair of numbers is in the order of the terminations.", "The slab is bare and stoichiometric. A learned potential (PET-OMat) chose its cut and starting positions, from which r²SCAN relaxed it, with its middle held. A reconstruction may have been missed, and no other thickness was tried.", "The values leave out spin–orbit coupling."], "values": {"mean_surface_energy_J_per_m2": 1.26, "work_function_eV": [4.05, 3.3], "mean_tensile_surface_stress_averaged_over_directions_N_per_m": 1.5, "outer_atoms_move_out_from_slab_middle_A": [{"Ag": {"least": -0.07, "greatest": 0.04}}, {"Sc": -0.05}]}, "structure": {"cell": {"a": 4.69, "b": 14.042, "c": 6.826}, "sites": [["Sc", "4k", 0, 0, 0.2366], ["Sc", "8n", 0, 0.3285, 0.2317], ["Ir", "4i", 0, 0.1649, 0], ["Ag", "2b", 0.5, 0, 0], ["Ag", "2c", 0.5, 0, 0.5], ["Ag", "4j", 0, 0.1666, 0.5]], "relaxed_in": "r²SCAN", "starting_structure": "a calculated one from the Alexandria database", "slab": {"atoms": 24, "thickness_A": 13.7, "surface_cell": {"a": 4.69, "b": 7.4, "gamma": 108.5}}}, "ground_state": {"method": "r²SCAN", "program": "dft", "energy_above_hull_meV_per_atom": 9, "magnetic_order": "none"}, "run_times": {"this_property": ["The learned potential PET-OMat, first guess at the structure, which DFT may not use (12 atoms): 11 s on 4 vCPUs (AMD EPYC).", "The learned potential PET-OMat, screening and relaxations of candidate slabs, 3 runs (at most 112 atoms): from 30 s (1 face) to 4.8 min (14 faces) on 16 vCPUs (AMD EPYC), summing to 6.2 min.", "r²SCAN relaxation in a fixed cell, 3 runs (cell with vacuum): from 17 s (24 atoms, 48 k-points, 4 steps) to 81 s (60 atoms, 18 k-points, 4 steps) on 16 vCPUs, summing to 2.1 min.", "r²SCAN single point, 6 runs: from 18 s (24 atoms, 96 k-points, cell with vacuum) to 2.5 min (12 atoms, 896 k-points) on 16 vCPUs, summing to 6.0 min.", "Together these used 3.8 vCPU-hours.", "These runs were for 3 cuts of its faces together."]}}